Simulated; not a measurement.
{"formula": "Li2CdSnS4", "space_group": "Pmn2_1", "property": "point defect", "of": {"defect": "Li on Sn's site"}, "method": {"name": "r²SCAN supercell at one k-point, searched from several starting structures in PBEsol, corrected for its size, and set against HSE06's band edges", "program": "VASP 6.6.1, with our DFT code for the band edges and the permittivity, and pydefect 0.10.1 for the correction", "known_error": "This sort of defect wasn't checked systematically, but donors' levels deeper than 0.1 eV were 0.4 eV from measured ones on average, and anion vacancies' 0.6 eV, and localised holes were up to 0.8 eV too deep; formation energies were 0.5 eV off for Schottky and Frenkel pairs, nearly all in halides, and a like calculation of neutral oxygen vacancies was 0.8 eV off."}, "notes": ["Charges from +3 to −3 were calculated, in a supercell of 48 atoms whose images lie 9.6 Å apart. There, at one mean-value k-point, away from Γ, VASP relaxed 28 defect structures with PBEsol, and then, with r²SCAN, the best at each charge that the defect held. A relaxation stops, often at its first step in the second functional, once it is predicted to gain under 4 meV more in the first or 8 meV in the second, and that gain is counted. One that runs out of steps may have up to 50 meV left. The size correction (after Kumagai and Oba) uses a static permittivity of 6.5 to 8.2 by axis.", "The remaining notes are on the crystal's structure and ground state.", "The gap in r²SCAN is typically 20 to 30% too narrow, by our tests."], "caution": "Some of these results are doubtful; see the notes after them.", "values": {"host_band_gap_eV": 3.07, "stable_charges": [3, 1, -1, -2, -3], "transition_levels": [{"charges": "+3/+1", "above_valence_band_eV": 0.99, "below_conduction_band_eV": 2.07}, {"charges": "+1/-1", "above_valence_band_eV": 1.56, "below_conduction_band_eV": 1.5}, {"charges": "-1/-2", "above_valence_band_eV": null, "below_conduction_band_eV": null}, {"charges": "-2/-3", "above_valence_band_eV": 2.67, "below_conduction_band_eV": 0.39, "kind": "hole localised at the defect"}], "formation_energy_with_fermi_level_at_valence_band_top_eV": {"+3": -1.08, "+2": 0.09, "+1": 0.91, "0": 2.78, "-1": 4.04, "-2": 6.51, "-3": 9.19}, "formation_energy_with_fermi_level_in_mid_gap_eV": 2.45, "growth_for_these_energies": {"favours_the_defect": "most", "chemical_potentials_from_elements_at_0_K_eV": {"Li": -2.27, "Sn": -1.97}, "in_equilibrium_with": ["elemental S", "solid CdS from the Materials Project", "solid Li₂S from the Materials Project"]}, "opposite_growth": {"chemical_potentials_from_elements_at_0_K_eV": {"Li": -1.79, "Sn": 0.0}, "in_equilibrium_with": ["solid CdS from the Materials Project", "solid SnS from the Materials Project"], "adds_to_formation_energy_eV": 1.49}, "unpaired_electrons": {"+3": 0, "+1": 0, "-1": 0, "-2": 1, "-3": 0}, "capture_of_a_carrier": {"charge_before": 0, "captures": "electron", "zero_phonon_line_eV": 1.8, "relaxation_energy_eV": 0.47, "mean_phonon_energy_meV": 41, "huang_rhys_factor": 11.6, "classical_barrier_to_nonradiative_capture_eV": 0.94, "emission_peak_if_radiative_eV": 1.33, "emission_width_at_300_K_eV": 0.4}}, "structure": {"cell": {"a": 8, "b": 6.988, "c": 6.536}, "sites": [["Li", "4b", 0.2482, 0.1684, 0], ["Cd", "2a", 0, 0.3419, 0.5], ["Sn", "2a", 0, 0.6698, 0.9977], ["S", "2a", 0, 0.3424, 0.1089], ["S", "2a", 0, 0.6847, 0.63], ["S", "4b", 0.2408, 0.8375, 0.1257]], "relaxed_in": "r²SCAN", "starting_structure": "a measured one from the Crystallography Open Database"}, "ground_state": {"method": "r²SCAN", "program": "our DFT code", "energy_above_hull_meV_per_atom": 0, "magnetic_order": "none"}, "notes_on_the_results": {"notes": ["Aligned by the mean electrostatic potential, HSE06's valence-band top lies 0.41 eV below r²SCAN's, and its conduction-band bottom 0.18 eV above r²SCAN's, whose gap is 2.48 eV with the supercell's settings. These values leave out spin–orbit coupling, which narrows the ground state's gap by 0.02 eV. Unless it is said below, a deep level stays put while those edges move, so its depth changes by that edge's shift.", "The level (+3/+1) takes more than one electron at once (negative U), and there the charge +2 lies 0.17 eV higher. The level (+1/−1) takes more than one electron at once (negative U), and there the charge 0 lies 0.30 eV higher. The level (−1/−2) isn't settled, since if the localised hole comes out too deep, it comes out too near the valence band. The crossing (−1/−3) doesn't depend on that, and lies 2.57 eV above the valence-band top. At the level (−2/−3) the hole is localised on a pair of S that were 4.02 Å apart. Its energy is taken from the orbital that it empties, in the distorted cell with that orbital filled, since r²SCAN would spread it out, and moves with the valence-band top from r²SCAN to HSE06.", "At a charge of −3, it has 4 S at 2.42 Å, where Sn had 4 S at 2.40 Å. At a charge of −1, it has 4 S at 2.28 to 2.44 Å, where Sn had 4 S at 2.40 Å, and lies 0.5 Å off the site, and 2 S atoms have moved 1.0 Å off their sites, and two S have formed a bond of 2.10 Å. At a charge of +1, it has 4 S at 2.32 to 2.83 Å and 1 Cd at 2.81 Å, where Sn had 4 S at 2.40 Å, and lies 2.0 Å off the site, and one S atom has moved 2.2 Å off its site, and two S have formed a bond of 2.08 Å. At a charge of +3, it has 4 S at 2.47 to 2.50 Å and 1 Li at 3.01 Å, where Sn had 4 S at 2.40 Å (of which 2 S are now 3.05 to 3.26 Å away), and lies 2.6 Å off the site, and 2 S atoms have moved 1.9 to 2.1 Å towards the defect's site, and two S have formed a bond of 2.02 Å. At a charge of −2 the defect has the localised hole. It is shared by two S, which close from 4.02 to 3.33 Å and hold 45% and 40% of its orbital.", "At a charge of 0 the defect can capture an electron from the conduction-band bottom, which frees 1.80 eV. The atoms then move, by 3.2 amu^½ Å in mass-weighted distance, and give 0.47 eV to phonons, so the emission peaks at 1.33 eV. Of that relaxation, 0.16 eV is the correction for the cell's size, mostly for the ions' polarisation beyond it. The motion and its forces are only those within the cell. By the forces that set off that motion, the phonons' mean energy is 41 meV, and so the Huang–Rhys factor is 12. That makes the band 0.33 eV wide at half its height in the cold, and 0.40 eV at 300 K. The two states' parabolas cross 0.94 eV up, which is the classical barrier to capture without light. Any error in HSE06's gap passes into these energies. This capture is at the level (0/−1), 1.26 eV above the valence-band top and 1.80 eV below the conduction-band bottom. That isn't among the levels above, since the state at a charge of 0 misses being stable by 0.30 eV where it comes nearest. In that state, with one unpaired electron and 80% of the atoms' spin on three S, it has 4 S at 2.23 to 2.55 Å, where Sn had 4 S at 2.40 Å, and lies 0.6 Å off the site, and 2 S atoms have moved 1.0 to 1.1 Å off their sites, and two S have formed a bond of 2.02 Å. Stiff modes rule the phonons' mean energy, so the Huang–Rhys factor is a lower bound. In our tests in GaN, this method's emission peaks were 0.15 to 0.9 eV too low.", "These numbers aren't settled, and are only for information. Counted from the valence-band top, the runs put the level (−1/−2) at 2.47 eV.", "With the Fermi level less than 0.36 eV above the valence-band top its energy is below zero, so it would form until it had pushed the Fermi level back.", "The size correction reaches 3.0 eV, so the energy at a charge of −3 is less sure. The charge −2 is stable by only 0.10 eV, which is within this method's error, so it may not be stable at all. At a charge of +1 and +3 it has moved so far that it is really an interstitial beside a vacancy. This Li has no valence electron left to give once the defect's charge is −3, so at −1, +1 and +3 the further holes are on the host's atoms. Only the nearest neighbours are listed, so longer bonds may be left out. HSE06 often makes so wide a gap too narrow, by a few tenths of an eV or, in the widest, by over 2 eV, so levels may lie further from one edge or both than is given, and one just inside the true gap may be missed. The edges' error also passes into the formation energies of charged states, and of those with a shallow or localised carrier."]}, "run_times": {"this_property": ["Our DFT code, r²SCAN single point (16 atoms, 36 k-points): 12 s on 4 vCPUs (Intel Xeon 6975P-C).", "Our DFT code, HSE06 single point (16 atoms, 36 k-points): 82 s on 16 vCPUs (AMD EPYC).", "Our DFT code, r²SCAN single point with band energies (16 atoms, 54 k-points, bands at 4 k-points): 20 s on 4 vCPUs (AMD EPYC).", "Our DFT code, r²SCAN DFPT Γ-point phonons, permittivity and Born charges with their ground state (16 atoms, 48 k-points, further k-points of its own for the field's response): 93 s on 16 vCPUs (Intel Xeon).", "pydefect, finite-size charge corrections, 43 runs: 2 to 4 s each on 4 vCPUs, summing to 1.8 min.", "Its runs, timed or not, include those on the perfect crystal, and any on an element, but not those behind its hull of competing phases."]}}